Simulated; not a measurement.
{"reaction": "[Ru(H₂O)₆]³⁺ + CN⁻ ⇌ [Ru(CN)(H₂O)₅]²⁺ + H₂O", "what": "Binding of CN⁻, to give Ru(III) with 1 × cyanide, at a net charge of +2", "ligand": {"name": "cyanide", "as_a_neutral_molecule": "HCN", "SMILES_without_its_movable_protons,_and_with_its_donors_numbered": "[C-:1]#[N:2]"}, "about": "An equilibrium in water at 25 °C and infinite dilution, of the sort that decides what wet etches, cleans and polishes dissolve and keep in solution. A complex here has one central atom, and is given in its lowest form found, with whatever number of bound waters that has. Ions and ligands are crossed to fill series, so many of these species would really precipitate, polymerise or react further, or form too slowly to be seen, and none of that is considered.", "series": ["Binding of CN⁻, to give M(III) with 1 × cyanide, at a net charge of +2", "Binding of L, with a charge of −1, to give Ru(III) with 1 × L, at a net charge of +2", "Binding of CN⁻, to give Ru(III) with n × cyanide, at a net charge of +3 − n"], "method": {"solvent": "There are two models of the water, both inside a continuum. The fuller one gives each solute 12 explicit outer waters, beyond any that are bound to its centre. The other has no outer waters. The continuum has no hydrogen bonds, and hydrates small or highly charged ions too weakly, so without outer waters a reaction that neutralises charge is often too favourable by many powers of ten.", "structures": "The learned potential OrbMol-v2, with a cheap continuum and corrections from DFT, searched the number of bound waters, the donors, the protons' places, the shape and the conformation. The lowest forms were then relaxed in B3LYP-D4 by PySCF, in C-PCM water with SMD's radii, with def2-SVP on H to F, def2-TZVP on heavier atoms (less the main groups' f functions), and diffuse functions on N, chalcogens and halogens. They were ranked by their free energy in ωB97M-V, the main method, less 8 kJ/mol for each bound water, which is our estimate of its gain from outer waters. The lowest was given outer waters, as were any close second and any likely form with one or two more bound waters, which may last only among outer ones. The lowest of those was then taken, by that method and the potential's vibrations, or by DFT's own where those were in doubt. It's used in every method. The model with no outer waters uses the form from which that cluster was begun, which needn't be its own lowest. Except under its clusters, a species is described below as it is with no outer waters.", "outer_waters": "The learned potential searched about 250 arrangements of the outer waters on that form, and B3LYP-D4 relaxed the whole of the likeliest cluster in which the solute keeps its protons and ligands. Its vibrations are from one-sided differences of DFT's forces, less the potential's estimate of their anharmonic error. A solute X has the chemical potential of X(H₂O)₁₂, less that of (H₂O)₁₂ at a twelfth of the liquid's concentration. One minimum so stands for the liquid's many arrangements. Bound waters may come off as it relaxes, which leaves more than 12 outer ones, and those further ones are subtracted at water's own chemical potential. The solute's conformation isn't searched again among the waters, so it may keep an inner hydrogen bond that they would really open. A free ligand, or an ion with only water's ligands, usually has the mean of two or three independent searches. Any CCSD(T) value with outer waters is ωB97M-V's, plus what CCSD(T) changes in the reaction without them, in which each proton is for this counted as H₃O⁺ less H₂O. There is none if a species has another form among the waters.", "free_energies": "All methods share the terms for nuclear motion: a rigid rotor with B3LYP-D4's unscaled harmonic vibrations, from differences of its forces, with Grimme's free-rotor entropy for modes under about 100 cm⁻¹. Small imaginary wavenumbers, which waters' nearly free turns often give, count as real. The terms include the spin's multiplicity and the symmetry number, which for a complex and its clusters is that of its donors on the nearest ideal polyhedron, halved if it's chiral and its ligand isn't. A linear complex has the whole molecule's, if that is larger. Other forms, conformers and orbital degeneracy aren't counted. Solutes are at 1 mol/L, and water is the pure liquid.", "energies": "Final energies are single points by PySCF, in the def2-TZVPD basis with density fitting, in SMD's continuum of water at 25 °C, with SMD18's radii for Br and I and at least 2 Å for each metal. Elements past Kr have def2's scalar-relativistic core potentials, and there is no other relativity, no spin–orbit coupling and no counterpoise correction. The second continuum is C-PCM, with 1.2 times the van der Waals radii (1.32 Å for H, and at least 2.4 Å for metals) and no surface tensions. The values in a vacuum are on the same structures. There most ions with two or more negative charges don't bind their last electrons, which only the basis holds in. Open shells are unrestricted. Several fillings of the centre's open shell were tried where its levels lie close.", "water": "With outer waters, a water molecule's chemical potential is the step from (H₂O)₁₂ to (H₂O)₁₃, by the means of about 16 searches of each. Without them, it's that of one molecule in the continuum, at 55.34 mol/L.", "properties": "Charges, spins and Wiberg's bond orders are of ωB97M-V's orbitals in SMD, in intrinsic atomic orbitals that are built on the free atoms' Hartree–Fock orbitals. The frontier levels are that calculation's too, where the lowest empty one is often a diffuse state, and the dipole is about the centre of mass.", "tests": "Of 464 species that were searched again with twice the starts, 13 came out over 14 kJ/mol lower with outer waters, which is 2.5 powers of ten in a constant, and 13 as much higher. The largest fall was 25 kJ/mol. Of 925 searches of outer waters on ions that had several, 1 ended over 25 kJ/mol above their middle one, or the lower of two. Such a stray is left out, but wouldn't be noticed in a complex with a ligand, which nearly always has only one. In 189 reactions with no outer waters, ωB97M-V/def2-QZVPPD was 2.9 kJ/mol from the main method on average (4.2% of their free energies' mean size). In 189 reactions with no outer waters, ωB97M-V by Psi4 was 0.9 kJ/mol from the main method on average (1.3% of their free energies' mean size).", "runs": "The runs below include those on rival forms, whose warnings needn't apply to the forms that are used."}, "results": [{"model": "with 12 outer waters", "equation": "[Ru(H₂O)₆]³⁺ + CN⁻ ⇌ [Ru(CN)(H₂O)₅]²⁺ + H₂O", "known_error": "Against 553 binding constants that were measured, or follow from measured constants, ωB97M-V's values with 12 outer waters were 2.5 powers of ten off on average (50% of their mean size), with a mean error of +1.8. The other methods' average misses were: PBE0-D3(BJ) 3.3, r²SCAN-D4 2.9, CCSD(T) 2.5 (on 131). Between like-charged cases that differ only in the ion or the ligand, the 2741 changes were off by 67% of their measured mean size, and 92% of the 1754 of a power of ten or more had the right sign. Within one oxidation state, the 2708 changes were off by 67% of their measured mean size, and 92% of the 1736 of a power of ten or more had the right sign. The check of ωB97M-V, whose marks were 2 powers of ten, 50% and 85%, was missed. For the 270 with a ligand that we class, like this one, as binding by one donor, the mean error was +0.3, with a standard deviation of 1.9. For the 51 with this case's charges, the mean error was +0.3, with a standard deviation of 2.1. For the 3 with this ligand, the mean error was +0.3. Too few have this ion to give an error for those.", "scatter": "Independent searches of one solute's outer waters scatter by about 6 kJ/mol, which here is a standard deviation of about 1.3 in the value.", "log₁₀ K of binding": {"ωB97M-V": 22.0, "PBE0-D3(BJ)": 25.5, "r²SCAN-D4": 28.1}, "agreement": "The 3 methods agree in sign, and span 6.1, or 28% of ωB97M-V's value. They share the structures and the model of the water, whose errors aren't in that spread."}, {"model": "with no outer waters", "equation": "[Ru(H₂O)₆]³⁺ + CN⁻ ⇌ [Ru(CN)(H₂O)₅]²⁺ + H₂O", "known_error": "Against 553 binding constants that were measured, or follow from measured constants, ωB97M-V's values with no outer waters were 9.3 powers of ten off on average (185% of their mean size), with a mean error of +9.3. The other methods' average misses were: PBE0-D3(BJ) 10.0, r²SCAN-D4 10.1, LC-ωPBE-D3(BJ) 10.4, CCSD(T) 9.1 (on 188). Between like-charged cases that differ only in the ion or the ligand, the 2741 changes were off by 121% of their measured mean size, and 93% of the 1754 of a power of ten or more had the right sign. Within one oxidation state, the 2708 changes were off by 120% of their measured mean size, and 93% of the 1736 of a power of ten or more had the right sign. The check of ωB97M-V, whose marks were 2 powers of ten, 50% and 85%, was missed. For the 270 with a ligand that we class, like this one, as binding by one donor, the mean error was +6.9, with a standard deviation of 5.1. For the 51 with this case's charges, the mean error was +10.5, with a standard deviation of 5.4. For the 3 with this ligand, the mean error was +0.2. Too few have this ion to give an error for those.", "log₁₀ K of binding": {"ωB97M-V": 26.4, "PBE0-D3(BJ)": 30.5, "r²SCAN-D4": 31.4, "LC-ωPBE-D3(BJ)": 29.1}, "agreement": "The 4 methods agree in sign, and span 5.0, or 19% of ωB97M-V's value. They share the structures and the model of the water, whose errors aren't in that spread.", "in_another_continuum": {"ωB97M-V in C-PCM": 29.9}}], "free_energy's_parts_kJ_per_mol": {"ωB97M-V energy in a vacuum": -1328.2, "ωB97M-V SMD solvation": 1177.9, "B3LYP-D4 nuclear motion, with spin and symmetry": -0.2, "total with no outer waters": -150.4, "ωB97M-V change to the model with outer waters": 25.1, "total with 12 outer waters": -125.3}, "species": [{"species": "[Ru(H₂O)₆]³⁺", "spin": "doublet", "spins_tried": ["doublet"], "ωB97M-V_⟨S²⟩": 0.752, "coordination_number": 6, "shape": "octahedral", "bonds_to_the_centre": [{"donor": "H₂O", "B3LYP-D4_lengths_Å": [2.025, 2.026, 2.033, 2.034, 2.084, 2.084], "ωB97M-V_bond_orders": [0.41, 0.41, 0.41, 0.41, 0.35, 0.35]}], "ωB97M-V_charges_e": {"Ru": 1.47, "H₂O, on average": 0.26}, "ωB97M-V_spin_on_the_centre": 0.92, "most_positive_proton": {"on": "O", "ωB97M-V_charge_e": 0.459, "B3LYP-D4_bond_length_Å": 0.975}, "ωB97M-V_levels_eV": {"highest filled": -10.667, "lowest empty": -1.834}, "ωB97M-V_dipole_D": 0.03, "ωB97M-V_SMD_solvation_energy_kJ_per_mol": -1990.6, "B3LYP-D4_zero_point_energy_kJ_per_mol": 409.2, "symmetry_number": 24, "searched": {"relaxations by the learned potential": 396, "constitutions ranked by DFT": 6, "forms that DFT began to relax": 10}, "its_clusters_with_outer_waters": [{"hydrogen_bonds_given_to_the_outer_waters": 12, "hydrogen_bonds_taken_from_them": 2, "ωB97M-V_charge_on_them_e": 0.99, "B3LYP-D4_bonds_to_the_centre_Å": {"H₂O": [2.018, 2.02, 2.039, 2.05, 2.105, 2.11]}, "ωB97M-V_chemical_potential_less_that_with_no_outer_waters_kJ_per_mol": -108.7}, {"hydrogen_bonds_given_to_the_outer_waters": 12, "hydrogen_bonds_taken_from_them": 2, "ωB97M-V_charge_on_them_e": 0.98, "B3LYP-D4_bonds_to_the_centre_Å": {"H₂O": [2.026, 2.027, 2.041, 2.057, 2.096, 2.103]}, "ωB97M-V_chemical_potential_less_that_with_no_outer_waters_kJ_per_mol": -104.3}, {"hydrogen_bonds_given_to_the_outer_waters": 12, "hydrogen_bonds_taken_from_them": 2, "ωB97M-V_charge_on_them_e": 1.02, "B3LYP-D4_bonds_to_the_centre_Å": {"H₂O": [2.021, 2.027, 2.031, 2.058, 2.094, 2.121]}, "ωB97M-V_chemical_potential_less_that_with_no_outer_waters_kJ_per_mol": -104.6}]}, {"species": "CN⁻", "spin": "singlet", "ωB97M-V_most_negative_donor's_charge_e": -0.61, "ωB97M-V_levels_eV": {"highest filled": -9.935, "lowest empty": 2.224}, "ωB97M-V_dipole_D": 0.54, "ωB97M-V_SMD_solvation_energy_kJ_per_mol": -266.2, "B3LYP-D4_zero_point_energy_kJ_per_mol": 12.9, "symmetry_number": 1, "searched": {"relaxations by the learned potential": 88, "constitutions ranked by DFT": 1, "forms that DFT began to relax": 4}, "its_clusters_with_outer_waters": [{"hydrogen_bonds_given_to_the_outer_waters": 0, "hydrogen_bonds_taken_from_them": 3, "ωB97M-V_charge_on_them_e": -0.23, "ωB97M-V_chemical_potential_less_that_with_no_outer_waters_kJ_per_mol": -8.0}, {"hydrogen_bonds_given_to_the_outer_waters": 0, "hydrogen_bonds_taken_from_them": 3, "ωB97M-V_charge_on_them_e": -0.22, "ωB97M-V_chemical_potential_less_that_with_no_outer_waters_kJ_per_mol": -2.8}, {"hydrogen_bonds_given_to_the_outer_waters": 0, "hydrogen_bonds_taken_from_them": 5, "ωB97M-V_charge_on_them_e": -0.25, "ωB97M-V_chemical_potential_less_that_with_no_outer_waters_kJ_per_mol": -12.7}]}, {"species": "[Ru(CN)(H₂O)₅]²⁺", "spin": "doublet", "spins_tried": ["doublet"], "ωB97M-V_⟨S²⟩": 0.752, "coordination_number": 6, "shape": "octahedral", "opposite_each_other": ["C of CN and H₂O", "H₂O and H₂O", "H₂O and H₂O"], "bonds_to_the_centre": [{"donor": "C of CN", "B3LYP-D4_lengths_Å": [1.971], "ωB97M-V_bond_orders": [0.76]}, {"donor": "H₂O", "B3LYP-D4_lengths_Å": [2.031, 2.032, 2.032, 2.035, 2.182], "ωB97M-V_bond_orders": [0.41, 0.41, 0.41, 0.4, 0.19]}], "ωB97M-V_charges_e": {"Ru": 1.31, "CN": -0.54, "H₂O, on average": 0.25}, "ωB97M-V_spin_on_the_centre": 0.93, "most_positive_proton": {"on": "O", "ωB97M-V_charge_e": 0.46, "B3LYP-D4_bond_length_Å": 0.974}, "ωB97M-V_levels_eV": {"highest filled": -10.321, "lowest empty": -1.667}, "ωB97M-V_dipole_D": 14.93, "ωB97M-V_SMD_solvation_energy_kJ_per_mol": -1048.0, "B3LYP-D4_zero_point_energy_kJ_per_mol": 360.0, "symmetry_number": 4, "searched": {"relaxations by the learned potential": 528, "constitutions ranked by DFT": 33, "forms that DFT began to relax": 16}, "B3LYP-D4_harmonic_wavenumbers_cm⁻¹": "80 106 117 125 149 172 184 189 197 205 213 250 259 266 370 384 408 418 442 447 468 474 500 502 509 525 560 716 790 807 846 865 1592 1596 1603 1610 1619 2228 3690 3692 3693 3701 3727 3770 3771 3774 3776 3800", "B3LYP-D4_atoms_Å": "Ru 0.000 0.000 0.000; C 0.241 0.099 -1.954; N 0.387 0.156 -3.113; O -1.409 1.463 -0.049; O -0.265 -0.045 2.165; O 1.472 1.365 0.307; O -1.488 -1.376 -0.188; O 1.358 -1.506 0.128; H 0.396 -0.575 2.645; H -1.407 2.111 -0.776; H 1.735 -1.702 1.005; H -1.632 -1.962 0.577; H 1.689 2.011 -0.390; H 2.077 -1.559 -0.527; H -1.129 -0.378 2.462; H -1.582 1.942 0.782; H 1.454 1.839 1.160; H -1.536 -1.922 -0.993", "its_clusters_with_outer_waters": [{"hydrogen_bonds_given_to_the_outer_waters": 10, "hydrogen_bonds_taken_from_them": 2, "ωB97M-V_charge_on_them_e": 0.84, "B3LYP-D4_bonds_to_the_centre_Å": {"C of CN": [1.959], "H₂O": [2.026, 2.037, 2.04, 2.048, 2.192]}, "ωB97M-V_chemical_potential_less_that_with_no_outer_waters_kJ_per_mol": -97.7}], "the_first_cluster's_B3LYP-D4_atoms_Å": "Ru 0.000 0.000 0.000; C 0.213 0.328 -1.920; N 0.350 0.503 -3.071; O -1.403 1.445 0.226; O -0.199 -0.392 2.147; O 1.439 1.400 0.406; O -1.509 -1.330 -0.344; O 1.381 -1.496 -0.083; H 0.530 -0.981 2.454; H -1.436 2.193 -0.459; H 1.739 -1.742 0.813; H -2.064 -1.468 0.472; H 1.438 2.179 -0.224; H 2.161 -1.395 -0.716; H -1.041 -0.876 2.318; H -1.397 1.855 1.138; H 1.427 1.755 1.349; H -2.131 -1.075 -1.099; O 3.561 0.307 3.101; H 3.971 0.457 2.216; H 4.286 0.326 3.744; O 4.153 0.661 0.418; H 3.227 0.981 0.339; H 4.709 1.424 0.193; O -3.583 0.870 3.070; H -2.780 1.432 3.004; H -4.254 1.330 2.543; O 1.377 3.386 -1.361; H 1.815 4.214 -1.107; H 1.821 3.101 -2.177; O 1.532 2.158 2.919; H 1.913 3.040 3.050; H 2.250 1.523 3.164; O -2.696 -1.453 2.044; H -3.077 -2.219 2.497; H -3.143 -0.642 2.408; O -2.219 1.605 -3.592; H -1.309 1.251 -3.703; H -2.533 1.832 -4.480; O -1.439 3.336 -1.542; H -0.469 3.457 -1.636; H -1.731 2.860 -2.352; O 3.514 -1.174 -1.557; H 3.319 -0.709 -2.386; H 3.922 -0.497 -0.968; O -1.277 2.441 2.693; H -0.335 2.285 2.925; H -1.414 3.397 2.780; O 2.053 -1.847 2.478; H 2.232 -2.675 2.949; H 2.697 -1.172 2.812; O -3.180 -0.622 -2.227; H -2.895 0.167 -2.749; H -3.333 -1.319 -2.883"}], "run_times": ["a search by a learned potential (OrbMol-v2, with a cheap continuum), with single points by B3LYP-D4 in C-PCM water in PySCF, 6 runs (2 to 21 atoms): 18 to 264 s each on 8 vCPUs (AMD EPYC).", "relaxation of the likeliest forms by B3LYP-D4 in C-PCM water, in PySCF, 5 runs (18 to 19 atoms): 742 to 999 s each on 8 vCPUs (AMD EPYC, Intel Xeon).", "a search by a learned potential (OrbMol-v2, with a cheap continuum), with single points and forces by B3LYP-D4 in C-PCM water in PySCF, 3 runs (18 to 19 atoms): 160 to 392 s each on 8 vCPUs (AMD EPYC, Intel Xeon).", "relaxation of the likeliest forms by B3LYP-D4 in C-PCM water, in PySCF, 2 runs (2 to 3 atoms): 17 to 29 s each on 4 vCPUs (AMD EPYC).", "vibrations by B3LYP-D4 in C-PCM water, in PySCF, 2 runs (2 to 3 atoms): 5 to 7 s each on 4 vCPUs (AMD EPYC).", "def2-TZVPD single points in PySCF, in four functionals in SMD water, and in ωB97M-V also in C-PCM and a vacuum, 13 runs (2 to 19 atoms): 11 to 1,105 s each on 4 vCPUs (AMD EPYC, Intel Xeon).", "vibrations by B3LYP-D4 in C-PCM water, in PySCF, 2 runs (18 to 19 atoms): 388 to 437 s each on 16 vCPUs (AMD EPYC).", "a search of outer waters by a learned potential (OrbMol-v2, with a cheap continuum), 7 runs (38 to 55 atoms): 283 to 1,204 s each on 32 vCPUs (AMD EPYC, Intel Xeon).", "relaxation with outer waters by B3LYP-D4 in C-PCM water, in PySCF, 7 runs (38 to 55 atoms): 224 to 1,447 s each on 16 vCPUs (AMD EPYC, Intel Xeon).", "vibrations with outer waters by B3LYP-D4 in C-PCM water, in PySCF, 15 runs (38 to 55 atoms): 590 to 2,722 s each on 32 vCPUs (AMD EPYC, Intel Xeon).", "def2-TZVPD single points in PySCF, in three functionals in SMD water, 4 runs (54 to 55 atoms): 1,145 to 2,246 s each on 16 vCPUs (AMD EPYC).", "def2-TZVPD single points in PySCF, in three functionals in SMD water, 3 runs (38 atoms): 683 to 754 s each on 8 vCPUs (AMD EPYC)."]}